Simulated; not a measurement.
{"formula": "C32H36Cl2N4O4Ru", "space_group": "P-1", "property": "effective masses", "method": {"name": "r²SCAN+rVV10 without spin–orbit coupling or phonons, as the bare bands' conductivity masses, averaged over each edge's carriers at 300 K", "program": "The DFT code and BoltzTraP2 26.3.1"}, "notes": ["A carrier's mass is the harmonic mean over directions.", "The distance to the next band is the least at one k-point, among the states within 0.1 eV of the edge.", "A density-of-states mass gives the effective density of states at 300 K, and can lie under the conductivity mass where a band isn't parabolic.", "Values are capped at 50 mₑ. A heavier mass is only rough, and the interpolation's noise can make it far too light.", "Coordinates of k are in the reciprocal axes of the conventional cell."], "caution": "Some of these results are doubtful; see the notes after them.", "structure": {"cell": {"a": 8.543, "b": 8.813, "c": 10.109, "alpha": 91.37, "beta": 104.85, "gamma": 93.76}, "sites": [["N", "2i", 0.0527, 0.2068, 0.1093], ["N", "2i", 0.2425, 0.9897, 0.1005], ["H", "2i", 0.0161, 0.7524, 0.458], ["H", "2i", 0.0532, 0.4397, 0.8399], ["H", "2i", 0.0598, 0.8029, 0.6339], ["H", "2i", 0.1416, 0.675, 0.9876], ["H", "2i", 0.1282, 0.6299, 0.5799], ["H", "2i", 0.1547, 0.0215, 0.4389], ["H", "2i", 0.2056, 0.5696, 0.346], ["H", "2i", 0.222, 0.0533, 0.6176], ["H", "2i", 0.2405, 0.9821, 0.858], ["H", "2i", 0.2664, 0.336, 0.6215], ["H", "2i", 0.3676, 0.055, 0.5179], ["H", "2i", 0.3704, 0.3404, 0.3687], ["H", "2i", 0.3501, 0.4265, 0.9264], ["H", "2i", 0.3758, 0.5084, 0.6906], ["H", "2i", 0.4151, 0.0899, 0.2704], ["H", "2i", 0.3901, 0.8253, 0.3032], ["H", "2i", 0.4583, 0.3826, 0.5921], ["H", "2i", 0.4887, 0.3019, 0.1354], ["Ru", "1a", 0, 0, 0], ["C", "2i", 0.019, 0.4625, 0.1775], ["C", "2i", 0.0312, 0.6687, 0.9055], ["C", "2i", 0.1073, 0.7478, 0.556], ["C", "2i", 0.1632, 0.4683, 0.2803], ["C", "2i", 0.197, 0.2149, 0.2069], ["C", "2i", 0.253, 1.002, 0.5289], ["C", "2i", 0.2541, 0.3423, 0.2944], ["C", "2i", 0.2603, 0.8341, 0.5446], ["C", "2i", 0.295, 0.0907, 0.2007], ["C", "2i", 0.3476, 0.8749, 0.0915], ["C", "2i", 0.3803, 0.8385, 0.9656], ["C", "2i", 0.3885, 0.3887, 0.6683], ["C", "2i", 0.4218, 0.7991, 0.2084], ["C", "2i", 0.4348, 0.342, 0.9201], ["C", "2i", 0.4684, 0.3095, 0.7949], ["C", "2i", 0.4887, 0.728, 0.9622], ["O", "2i", 0.3147, 0.9047, 0.8476], ["O", "2i", 0.3828, 0.7696, 0.5444], ["Cl", "2i", 0.0485, 0.1265, 0.8045]], "relaxed_in": "r²SCAN+rVV10", "starting_structure": "a measured one from the Crystallography Open Database"}, "values": {"electron_mass_mₑ": 6.5, "electron_masses_by_direction_mₑ": {"along b": 2.3, "at 10° from the normal to the ab plane": 39, "at 11° from a": "over 50"}, "electron_density_of_states_mass_mₑ": 7.8, "effective_density_of_conduction_states_at_300_K_per_cm3": 5.4e+20, "conduction_bottom_at": "zone-boundary point k = (0.5, −0.5, 0)", "distance_to_the_next_conduction_band_eV": 0.41, "hole_mass_mₑ": "over 50", "hole_masses_by_direction_mₑ": {"at 3° from b": 41, "at 2° from c": "over 50", "normal to the bc plane": "over 50"}, "hole_density_of_states_mass_mₑ": 14, "effective_density_of_valence_states_at_300_K_per_cm3": 1.3e+21, "valence_top_at": "Γ", "distance_to_the_next_valence_band_eV": 0.31}, "ground_state": {"method": "r²SCAN+rVV10", "program": "dft", "energy_above_hull_meV_per_atom": 177, "magnetic_order": "none"}, "notes_on_the_results": {"notes": ["Electrons, whose edge lies at the zone-boundary point k = (0.5, −0.5, 0): 2.33 mₑ along b, 39.2 at 10° from the normal to the ab plane and 95 at 11° from a, with a harmonic mean of 6.45. Their density-of-states mass, with all bands and valleys, is 7.77 mₑ. At the edge's own wavevector, the next band lies 0.61 eV higher. Among the states within 0.1 eV of the edge, that vertical distance falls to about 0.41 eV.", "Holes, whose edge lies at Γ: 40.6 mₑ at 3° from b, 64 at 2° from c and 3500 normal to the bc plane, with a harmonic mean of 74. Their density-of-states mass, with all bands and valleys, is 14.1 mₑ. At the edge's own wavevector, the next band lies 0.40 eV lower. Among the states within 0.1 eV of the edge, that vertical distance falls to about 0.31 eV.", "HSE06 puts the valence top at zone-boundary point k = (0.5, 0, 0), so the holes' masses may differ from these.", "The gap of these bands, 1.02 eV, is well under HSE06's with spin–orbit coupling, 1.92, so their edges may be other states than the real ones, or have other shapes.", "The remaining notes are on the crystal's structure and ground state.", "Its volume ends 8% smaller than in the measured structure from which it began. The calculation leaves out thermal and zero-point expansion.", "In our tests on crystals of molecules, so narrow a gap in r²SCAN+rVV10 was typically 25 to 40% narrower than HSE06's."], "on_the_method": {"known_error": "We have no test on crystals of molecules or on bands as narrow as its electrons' and holes', whose masses depend strongly on the functional, and whose real carriers often hop as small polarons."}}, "run_times": {"this_property": ["r²SCAN+rVV10 single point with band energies, 4 runs (79 atoms, 18 k-points): from 38 s (bands at 42 k-points) to 2.7 min (bands at 320 k-points) on 16 vCPUs (Intel Xeon), summing to 7.7 min.", "BoltzTraP2, band interpolation and Boltzmann transport (79 atoms, 4 bands, 300 irreducible k-points): 3 s on 4 vCPUs (AMD EPYC).", "Together these used 2.1 vCPU-hours."]}}